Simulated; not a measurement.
{"formula": "Ba2CuZnMn2F14", "space_group": "C2/c", "property": "refractive index and optical absorption", "method": {"name": "r²SCAN+U by independent particles, moved to HSE06's gap, without excitons, local fields, phonons or spin–orbit coupling", "program": "dft", "known_error": "We have no test on magnets, and in our tests on 54 other crystals with direct gaps over 1.2 eV, it missed the refractive index measured below the gap by 3% on average."}, "notes": ["The onsets share the error of HSE06's gap. In our tests on 44 magnetic insulators of 3d metals, HSE06 missed the measured gap, mostly an edge of absorption, by 0.7 eV on average, and was usually too wide.", "Coordinates of k are in the reciprocal axes of the conventional cell.", "The remaining notes are on the crystal's structure and ground state.", "r²SCAN+U can choose the wrong magnetic order, or give one to a crystal that really has none."], "caution": "Some of these results are doubtful; see the notes after them.", "values": {"refractive_index_at_long_wavelengths": 1.58, "electronic_permittivity": 2.5, "refractive_index_at_589_nm": 1.6, "refractive_index_at_589_nm_by_polarisation": {"at 30° from c": 1.58, "along b": 1.61, "at 33° from a": 1.61}, "birefringence_at_long_wavelengths": 0.035, "birefringence_at_589_nm": 0.034, "abbe_number": 41, "onset_of_direct_absorption_at_1_per_μm_eV": 3.74, "onset_above_band_gap_eV": 0.01, "onset_of_direct_absorption_at_10_per_μm_eV": 4.25, "direct_absorption_at_589_nm_per_μm": 0, "efficiency_of_an_ideal_solar_cell_0.5_μm_thick_by_direct_absorption_percent": 0.4}, "structure": {"cell": {"a": 13.722, "b": 5.266, "c": 14.533, "beta": 93.25}, "sites": [["Ba", "8f", 0.186, 0.439, 0.1256], ["Cu", "4a", 0, 0, 0], ["Zn", "4e", 0, 0.9468, 0.25], ["Mn", "8f", 0.1187, 0.492, 0.3745], ["F", "8f", 0.0039, 0.3959, 0.6625], ["F", "8f", 0.0481, 0.0627, 0.1263], ["F", "8f", 0.0772, 0.2962, 0.4903], ["F", "8f", 0.1123, 0.215, 0.2908], ["F", "8f", 0.137, 0.2243, 0.9551], ["F", "8f", 0.1652, 0.2708, 0.7712], ["F", "8f", 0.2456, 0.4116, 0.4078]], "relaxed_in": "r²SCAN+U (U = 1.7 eV on Mn)", "starting_structure": "a calculated one from the Materials Project"}, "ground_state": {"method": "r²SCAN+U", "program": "dft", "energy_above_hull_meV_per_atom": 23, "magnetic_order": "ferrimagnetic", "kind_of_order_is_decided_in_this_method": false}, "notes_on_the_results": {"notes": ["Every transition is moved up by 2.15 eV, which makes the least direct gap 3.73 eV, as in HSE06. That is also its band gap.", "The transition across r²SCAN+U's least direct gap, at the zone-boundary point k = (1, 0, 0), is forbidden or nearly so: its Kane energy 2|p|²/m is under 0.01 eV. No transition at that point up to 3.0 eV higher has a mean Kane energy of 1 eV.", "Some polarisation reaches 1 per μm at 3.73 eV, and at 3.87 eV all of them do, a spread of 0.13 eV. The first polarisation lies along b and the last at 32° from a, 90° apart.", "Up to 11 eV, the mean ε₂, smoothed by 0.1 eV, has peaks of 0.65 at 4.3 eV, 0.97 at 7.4 eV, 0.95 at 8.1 eV and 1.5 at 9.9 eV.", "The shift exceeds the gap that it corrects, so the strength of the absorption near the edge is uncertain. Where that absorption is strong, the index is uncertain too, even at long wavelengths. In a magnet one shift for all transitions is crude, and those within an ion's own shell, which colour many such crystals, are missing.", "The remaining notes are on the crystal's structure and ground state.", "The magnetic order is undecided, since the lowest states are too close to rank with confidence.", "The gap depends on the order: in r²SCAN+U and on the same k-points, another state, with opposed spins and no net moment, has a gap that is 0.05 eV wider.", "The crystal has moments on Cu, which has no U, and in our tests on such compounds the gap in r²SCAN+U was typically a third of HSE06's."]}, "run_times": {"this_property": ["HSE06 single point with band energies (40 atoms, 15 k-points, bands at 6 k-points, spin-polarised): 61 s on 32 vCPUs (AMD EPYC).", "r²SCAN+U single point with independent-particle optics (40 atoms, 80 k-points, 40-point k-mesh for the optics, 341 bands, k·p interpolation between the k-points, spin-polarised): 2.8 min on 16 vCPUs (AMD EPYC).", "r²SCAN+U single point with independent-particle optics (40 atoms, 80 k-points, 1 k-point for the optics, 96 empty bands, spin-polarised): 2.8 min on 16 vCPUs (AMD EPYC).", "Together these used 2.0 vCPU-hours."]}}